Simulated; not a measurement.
{"formula": "Li4VBr6F", "space_group": "Cm", "property": "Bader charges", "method": {"name": "r²SCAN+U+rVV10 (U = 1 eV on V), with Bader's analysis of the density", "program": "our DFT code", "known_error": "In our tests on over 100 crystals, our DFT code's and VASP's mean charges of an element differed by 0.01 e in the median, and by about 0.3 e at most, in perchlorates, where our DFT code's match a calculation with all the electrons."}, "notes": ["A Bader charge is not an oxidation state: in a salt it's usually smaller, and in an alloy it also counts how the atoms share the space.", "Our own script averages the atoms' charges, and gives any maximum of the density on a bond between two like atoms of a non-metal or metalloid to those atoms.", "The remaining notes are on the crystal's structure and ground state.", "In our tests on five chlorides and bromides, the gap in r²SCAN with a U was up to 1.5 eV too narrow. We have tested no fluoride, whose gap may be several eV too narrow.", "r²SCAN+U+rVV10 can choose the wrong magnetic order, or give one to a crystal that really has none.", "With a U, an order of the d orbitals can distort a crystal far more than it really does."], "caution": "The crystal's structure or ground state is in some doubt; see the notes after the results.", "structure": {"cell": {"a": 12.415, "b": 7.452, "c": 7.339, "beta": 124.62}, "sites": [["Li", "2a", 0, 0, 0], ["Li", "2a", 0.1868, 0, 0.8992], ["Li", "4b", 0.281, 0.1937, 0.3319], ["V", "2a", 0.4509, 0, 0.918], ["Br", "2a", 0.2126, 0, 0.5817], ["Br", "2a", 0.6823, 0, 0.2596], ["Br", "4b", 0.3923, 0.2443, 0.0941], ["Br", "4b", 0.4971, 0.2425, 0.7229], ["F", "2a", 0.1861, 0, 0.1489]], "relaxed_in": "r²SCAN+U+rVV10 (U = 1 eV on V)", "starting_structure": "a calculated one, made by putting other elements into a structure from the Materials Project or the Crystallography Open Database and relaxing it with the learned potential PET-OMat"}, "values": {"mean_charges_e": {"Li": 0.91, "V": 1.65, "Br": -0.72, "F": -0.94}, "mean_basin_volumes_Å3": {"Li": 3.7, "V": 10.2, "Br": 37.9, "F": 16.4}}, "ground_state": {"method": "r²SCAN+U+rVV10", "program": "our DFT code", "energy_above_hull_meV_per_atom": 61, "magnetic_order": "antiferromagnetic", "kind_of_order_is_decided_in_this_method": false}, "notes_on_the_results": {"notes": ["The basins leave out 4% of the cell, where the density is under 0.001 electrons per bohr³.", "The remaining notes are on the crystal's structure and ground state.", "The crystal's relaxation began in space group F-43m with 12 atoms in the primitive cell, and didn't keep that symmetry.", "The magnetic order is undecided, since the lowest states are too close to rank with confidence. The spins lie 7.2 Å or more apart and hardly couple, so they would be paramagnetic at all but the lowest temperatures.", "The gap depends on the order: in r²SCAN+U+rVV10 and on the same k-points, another state, with a net moment of 2.0 μB per formula unit, has a gap that is 0.15 eV narrower."]}, "run_times": {"this_property": ["Our DFT code, r²SCAN+U+rVV10 single point with Bader charges (24 atoms, 72 k-points, spin-polarised): 2.7 min on 16 vCPUs (Intel Xeon)."]}}